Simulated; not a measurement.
{"material": "ZrZn₂ on 6H-SiC(000-1)", "family": "contacts to silicon carbide", "design": {"semiconductor": "6H-SiC", "face": "(000-1)", "contact": "ZrZn2"}, "name": "ZrZn₂ on 6H-SiC(000-1)", "semiconductor": "6H-SiC", "semiconductor_face": "(000-1)", "contact": "ZrZn2", "contact_structure": "relaxed from COD 1540924", "contact_space_group": "Fd-3m", "spin": "none, so any magnetic order is left out", "terminating_element": null, "segregated_element": null, "method": "Periodic cells of alternating semiconductor and contact, each with two interfaces and its own orientation of the contact, which takes the strain. The learned potential PET-MAD chose each cell's endings and arrangement. Our DFT code then relaxed all but the semiconductor's middle in r²SCAN (PAW, 480 eV). A barrier joins r²SCAN's Fermi level to the bulk's HSE06 band edges through the electrostatic potential in that middle, with spin–orbit coupling in the valence edge. It is the named face's, and the interface energy is the mean of that face's and the opposite one's. The interface energy is against the bulk semiconductor and the strained contact, whose strain energy is the learned potential's, at the chemical potentials given, which are in the middle of any range that is left free, and against the pure element for any added atoms. That with no reservoir has each cell at the potentials that favour it least, of those that the two crystals allow. A relaxation has settled once its forces are under 0.12 eV/Å and the next step promises under 0.03 eV, or once they are under 0.35 eV/Å and two steps have gained under 0.03 eV.", "check_against_measurements": {"summary": "This method failed its comparison with measurements on such contacts. Against 8 published barriers of cleanly laid or reacted contacts on bare 6H-SiC, it was 0.39 eV off (root mean square), and 0.18 eV too high on average. Seven more, on oxygen-covered 3C-SiC, were 0.71 eV too low. Over all 15, the difference between two contacts was 0.51 eV off, which is worse than the 0.41 eV of predicting none, and had the right sign in only 12 of 23 pairs that differ by 0.2 eV or more. Most compounds, and interface energies, are unchecked. The calculated gaps are 0.11 to 0.14 eV under the measured ones in Hara's thesis (Kyoto University). So these values are this method's, and aren't known to be a real contact's.", "properties": {}}, "notes": ["with one cell, the barrier is that of the arrangement found, and another search could give a different one", "on this polar face the barrier is rough, as the potential's slope in the semiconductor's middle is followed in a straight line to the face", "every interface is clean and at 0 K; the search lets the outer 3 to 4 Å of each crystal mix, which for a reactive metal can take up most or all of the contact, as that may be only 11 Å thick", "the search is short and can miss the lowest arrangement, and the barriers have no image lowering or band bending", "the k-mesh is shifted to leave out the zone's centre, so states at a band's very edge aren't sampled; a negative barrier means that the Fermi level lies in the band, and its size is rough", "VASP supplied the band edges' small steps from the k-mesh to the true extrema, and the spin–orbit shift", "the search could add or remove outer atoms, so the element that meets the contact needn't be the one that usually ends this face"], "electron_barrier_eV": 1.15, "hole_barrier_eV": 1.76, "hse06_band_gap_eV": 2.91, "interface_energy_J_per_m2": 1.11, "interface_energy_with_no_reservoir_J_per_m2": 1.35, "values_are": "means over the cells", "cells_without_a_result": 0, "barrier_standard_error_eV": 0.27, "barrier_standard_error_is": "from the 0.27 eV by which such a contact's cells usually scatter", "chemical_potentials_against_the_elements_eV": {"Si": -0.36, "C": -0.36, "Zr": -0.5, "Zn": -0.25}, "cells": [{"contact_face": "(111)", "contact_strains_percent": [2.7, 2.7], "area_angstrom2": 24.6, "formula": "C27Si27Zn13Zr8", "electron_barrier_eV": 1.15, "hole_barrier_eV": 1.76, "interface_energy_J_per_m2": 1.11, "rough_electron_barrier_at_the_opposite_face_eV": 0.6, "k_mesh": [6, 6, 1], "largest_force_eV_per_angstrom": 0.078, "relaxation_settled": true, "thickest_mixed_layer_angstrom": 0.0, "contact_atoms": 21, "contact_atoms_over_3.6_angstrom_from_the_semiconductors": 15, "structure_from_the_learned_potential": {"lattice_angstrom": [[4.615, 2.664, 0.0], [-4.615, 2.664, 0.0], [-1.544, 0.866, 37.303]], "species": ["Zn", "Zn", "Zn", "Zr", "Zn", "Zr", "Si", "Si", "Si", "C", "C", "C", "Si", "Si", "Si", "C", "C", "C", "Si", "Si", "Si", "C", "C", "C", "Si", "Si", "Si", "C", "C", "C", "Si", "Si", "Si", "C", "C", "C", "Si", "Si", "Si", "C", "C", "C", "Si", "Si", "Si", "C", "C", "C", "Si", "Si", "Si", "C", "C", "C", "Si", "Si", "Si", "C", "C", "C", "Zr", "Zn", "Zr", "Zn", "Zn", "Zn", "Zr", "Zn", "Zr", "Zn", "Zn", "Zn", "Zr", "Zn", "Zr"], "cartesian_positions_angstrom": [[1.52, 3.565, -14.751], [-0.75, 2.244, -14.75], [-0.755, 4.872, -14.75], [-3.08, 3.555, -12.653], [-0.002, 3.557, -12.581], [-1.538, 0.891, -12.369], [-1.522, 4.398, -10.379], [1.491, 4.45, -10.378], [0.03, 1.815, -10.379], [3.077, 3.555, -9.813], [-3.076, 3.555, -9.778], [-0.0, 3.555, -9.696], [3.077, 3.555, -7.9], [-3.076, 3.554, -7.869], [0.0, 3.555, -7.835], [1.547, 2.664, -7.256], [-0.003, 0.01, -7.256], [-1.544, 2.659, -7.256], [-1.54, 2.661, -5.35], [-0.001, 0.006, -5.35], [1.544, 2.665, -5.35], [1.539, 0.889, -4.724], [-1.538, 0.889, -4.72], [0.001, 3.554, -4.729], [1.538, 0.888, -2.831], [-1.538, 0.888, -2.831], [0.0, 3.553, -2.831], [0.0, 1.776, -2.204], [1.538, 4.441, -2.204], [-1.538, 4.441, -2.204], [0.0, 1.776, -0.317], [1.538, 4.441, -0.317], [-1.538, 4.441, -0.317], [-1.538, 2.664, 0.307], [0.0, 0.0, 0.307], [1.538, 2.664, 0.307], [-1.538, 2.664, 2.2], [0.0, 0.0, 2.2], [1.538, 2.664, 2.2], [0.0, 1.776, 2.831], [1.538, 4.441, 2.831], [-1.538, 4.441, 2.831], [0.0, 1.774, 4.717], [1.538, 4.438, 4.717], [-1.538, 4.439, 4.718], [1.538, 0.885, 5.349], [-1.538, 0.887, 5.349], [0.0, 3.55, 5.349], [-1.538, 0.887, 7.23], [0.002, 3.547, 7.23], [1.536, 0.884, 7.23], [4.609, 2.659, 7.858], [1.542, 2.657, 7.859], [-1.537, 2.666, 7.858], [-0.009, 5.285, 9.748], [-1.568, 2.69, 9.749], [1.579, 2.674, 9.75], [-3.102, 3.528, 10.404], [0.032, 3.537, 10.404], [-1.544, 0.919, 10.405], [0.004, 1.771, 11.937], [-1.534, 4.434, 12.347], [-3.076, 1.772, 12.416], [3.833, 3.106, 14.375], [-0.755, 3.11, 14.376], [1.544, 1.752, 14.377], [-3.078, 1.767, 15.819], [-0.0, 1.765, 16.423], [-1.537, 4.43, 16.934], [-1.536, 1.764, 18.476], [-3.845, 3.098, 18.476], [0.768, 3.096, 18.476], [-1.541, 4.429, 19.988], [-3.079, 1.763, 20.525], [0.0, 1.764, 21.168]]}, "structure_relaxed_in_r2scan": {"lattice_angstrom": [[4.615, 2.664, 0.0], [-4.615, 2.664, 0.0], [-1.544, 0.848, 37.322]], "species": ["Zn", "Zn", "Zn", "Zr", "Zn", "Zr", "Si", "Si", "Si", "C", "C", "C", "Si", "Si", "Si", "C", "C", "C", "Si", "Si", "Si", "C", "C", "C", "Si", "Si", "Si", "C", "C", "C", "Si", "Si", "Si", "C", "C", "C", "Si", "Si", "Si", "C", "C", "C", "Si", "Si", "Si", "C", "C", "C", "Si", "Si", "Si", "C", "C", "C", "Si", "Si", "Si", "C", "C", "C", "Zr", "Zn", "Zr", "Zn", "Zn", "Zn", "Zr", "Zn", "Zr", "Zn", "Zn", "Zn", "Zr", "Zn", "Zr"], "cartesian_positions_angstrom": [[1.51, 3.582, -14.779], [-0.754, 2.265, -14.774], [-0.747, 4.879, -14.787], [-3.087, 3.55, -12.62], [-0.001, 3.563, -12.599], [-1.532, 0.886, -12.389], [-1.516, 4.391, -10.392], [1.483, 4.447, -10.392], [0.033, 1.817, -10.391], [3.076, 3.552, -9.822], [-3.076, 3.552, -9.763], [0.0, 3.55, -9.691], [3.077, 3.552, -7.9], [-3.076, 3.552, -7.865], [-0.0, 3.552, -7.838], [1.547, 2.663, -7.25], [-0.004, 0.008, -7.249], [-1.543, 2.656, -7.25], [-1.542, 2.659, -5.35], [-0.002, 0.005, -5.35], [1.544, 2.664, -5.35], [1.539, 0.888, -4.722], [-1.538, 0.888, -4.718], [-0.0, 3.552, -4.728], [1.538, 0.888, -2.831], [-1.538, 0.888, -2.831], [0.0, 3.553, -2.831], [0.0, 1.776, -2.204], [1.538, 4.441, -2.204], [-1.538, 4.441, -2.204], [0.0, 1.776, -0.317], [1.538, 4.441, -0.317], [-1.538, 4.441, -0.317], [-1.538, 2.664, 0.307], [0.0, 0.0, 0.307], [1.538, 2.664, 0.307], [-1.538, 2.664, 2.2], [0.0, 0.0, 2.2], [1.538, 2.664, 2.2], [0.0, 1.776, 2.831], [1.538, 4.441, 2.831], [-1.538, 4.441, 2.831], [0.001, 1.776, 4.72], [1.539, 4.44, 4.719], [-1.538, 4.44, 4.722], [1.537, 0.886, 5.347], [-1.538, 0.89, 5.346], [0.002, 3.551, 5.347], [-1.538, 0.888, 7.236], [0.002, 3.55, 7.236], [1.538, 0.886, 7.236], [4.608, 2.661, 7.857], [1.544, 2.658, 7.857], [-1.535, 2.67, 7.858], [-0.007, 5.293, 9.754], [-1.562, 2.685, 9.755], [1.572, 2.671, 9.754], [-3.104, 3.528, 10.396], [0.036, 3.537, 10.397], [-1.544, 0.921, 10.396], [-0.003, 1.772, 11.986], [-1.537, 4.426, 12.35], [-3.073, 1.775, 12.433], [3.843, 3.084, 14.389], [-0.778, 3.107, 14.393], [1.554, 1.769, 14.387], [-3.075, 1.761, 15.799], [-0.001, 1.765, 16.434], [-1.544, 4.43, 16.951], [-1.536, 1.763, 18.486], [-3.846, 3.099, 18.488], [0.767, 3.095, 18.487], [-1.532, 4.429, 19.988], [-3.075, 1.762, 20.527], [-0.006, 1.767, 21.171]]}}], "notes_on_the_results": {"notes": ["the search could add or remove atoms at the chemical potentials given, as if from a reservoir, and the interface energy includes what that gained; had the two crystals been their only source, with pure elements left over, the same cells would give 1.35 J/m², or less if those elements reacted in turn"]}, "run_times": ["structure search with the learned potential PET-MAD (75 atoms): 297 s on 16 vCPUs (AMD EPYC).", "r²SCAN relaxation in our DFT code (75 atoms): 96 s on 16 vCPUs (Intel Xeon).", "r²SCAN single point in our DFT code (75 atoms): 207 s on 16 vCPUs (Intel Xeon)."]}